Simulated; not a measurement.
{"formula": "Hf2Rh3In", "space_group": "P4/mmm", "property": "plasma frequency and Fermi velocity", "method": {"name": "r²SCAN", "program": "The DFT code and BoltzTraP2 26.3.1", "known_error": "In our tests on 28 metals, its plasma frequencies missed the measured ones by 13% in the median and were mostly too high, most of all in the magnets Fe and FeSn, at 1.7 and 2.6 times the measured."}, "notes": ["BoltzTraP2 interpolated the bands from 192 irreducible k-points. The sums over the Fermi surface are at 300 K, without spin–orbit coupling. The plasma frequency is Drude's, unscreened. All electrons are taken to have one mean free path λ, which isn't calculated. Correlations that make electrons heavier are left out."], "values": {"plasma_frequency_eV": 4.63, "rms_fermi_velocity_1e5_m_per_s": 5.07, "resistivity_times_mean_free_path_1e-16_ohm_m2": 12.3, "lowest_plasma_frequency_eV": 1.77, "highest_plasma_frequency_eV": 5.53, "resistivity_times_mean_free_path_along_best_axis_1e-16_ohm_m2": 8.73, "resistivity_times_mean_free_path_along_worst_axis_1e-16_ohm_m2": 67.5}, "structure": {"cell": {"a": 3.319, "c": 9.299}, "sites": [["Hf", "2g", 0, 0, 0.1717], ["Rh", "1c", 0.5, 0.5, 0], ["Rh", "2h", 0.5, 0.5, 0.3268], ["In", "1b", 0, 0, 0.5]], "relaxed_in": "r²SCAN", "starting_structure": "a calculated one from the Alexandria database"}, "ground_state": {"method": "r²SCAN", "program": "dft", "energy_above_hull_meV_per_atom": 60, "magnetic_order": "none"}, "notes_on_the_results": {"notes": ["The plasma frequency is 5.53 eV in the ab plane and 1.77 along c, with a root mean square of 4.63. On their own k-mesh, these sums have 0.54 states per eV and atom at the Fermi level.", "The resistivity times λ is 8.73 × 10⁻¹⁶ Ω m² in the ab plane and 67.5 along c, with a harmonic mean of 12.3."]}, "run_times": {"this_property": ["r²SCAN single point with band energies, 3 runs (6 atoms, 432 k-points): from 11 s (bands at 192 k-points) to 27 s (bands at 320 k-points) on 4 vCPUs, summing to 52 s.", "BoltzTraP2, band interpolation and Boltzmann transport, 2 runs (6 atoms, 4 bands): 4 s (84 irreducible k-points) and 5 s (192 irreducible k-points) on 4 vCPUs (Intel Xeon).", "Together these used 4.1 vCPU-minutes."]}}